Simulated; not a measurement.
{"formula": "AgAl(SeO4)2", "space_group": "P-3", "property": "band gap", "method": {"name": "HSE06, without phonons or spin–orbit coupling, but for the values that name the coupling", "program": "dft", "known_error": "In our tests on crystals other than halides to which it gave 4 to 6 eV, HSE06 missed 14 measured band gaps by 0.4 eV on average, nearly always too narrow, and 28 edges of absorption by as much, either way."}, "notes": ["The change that spin–orbit coupling makes to the gap is from HSE06 made self-consistent with it."], "caution": "The crystal's structure or ground state is in some doubt; see the notes after the results.", "structure": {"cell": {"a": 4.87, "c": 7.321}, "sites": [["Ag", "1a", 0, 0, 0], ["Al", "1b", 0, 0, 0.5], ["Se", "2d", "1/3", "2/3", 0.2712], ["O", "2d", "1/3", "2/3", 0.0506], ["O", "6g", 0.0363, 0.3267, 0.3452]], "relaxed_in": "r²SCAN", "starting_structure": "a calculated one from the Alexandria database"}, "values": {"band_gap_eV": 4.48, "gap_type": "indirect", "valence_top_at": "L", "conduction_bottom_at": "Γ", "least_direct_gap_eV": 4.56, "least_direct_gap_at": "Γ", "band_gap_with_spin_orbit_eV": 4.4, "gap_type_with_spin_orbit": "direct", "valence_top_with_spin_orbit_at": "Γ", "least_direct_gap_with_spin_orbit_eV": 4.4}, "ground_state": {"method": "r²SCAN", "program": "dft", "energy_above_hull_meV_per_atom": 16, "band_gap_eV": 3.09, "magnetic_order": "none"}, "notes_on_the_results": {"notes": ["The remaining notes are on the crystal's structure and ground state.", "Another structure of this formula, one built by analogy with a form of TlAlSe₂O₈, in space group C2/m, lies 16 meV per atom below the crystal."]}, "run_times": {"this_property": ["HSE06 single point with band energies (12 atoms, 36 k-points, bands at 3 k-points): 13 s on 16 vCPUs (AMD EPYC).", "r²SCAN+SOC single point with band energies (12 atoms, 48 k-points, with a search for the band edges over many further k-points): 8 s on 16 vCPUs (AMD EPYC).", "HSE06+SOC single point with band energies (12 atoms, 36 k-points, bands at 1 k-point): 59 s on 16 vCPUs (AMD EPYC).", "Together these used 21 vCPU-minutes."]}}